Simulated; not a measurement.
{"formula": "K3Cu2PdF9", "space_group": "P4/mmm", "property": "a calculation that gave no result", "of": {"calculation": "a fit to the energies of spin orders", "settings": {"transition": "Néel"}}, "method": {"name": "a fit to the energies of spin orders, for the crystal as relaxed in r²SCAN+U (U = 3 eV on Cu)", "program": "The DFT code for the ground state"}, "notes": ["The remaining notes are on the crystal's structure and ground state.", "r²SCAN+U can choose the wrong magnetic order, or give one to a crystal that really has none.", "Where Cu is beyond divalent, the gap and the moments can be false: r²SCAN with a U gave both to LaCuO₃, whose films are paramagnetic metals (Wang et al., arXiv:2504.07369, 2025)."], "caution": "Some of these results are doubtful; see the notes after them.", "structure": {"cell": {"a": 4.187, "c": 11.904}, "sites": [["K", "1a", 0, 0, 0], ["K", "2g", 0, 0, 0.3192], ["Cu", "2h", 0.5, 0.5, 0.1601], ["Pd", "1d", 0.5, 0.5, 0.5], ["F", "1c", 0.5, 0.5, 0], ["F", "2e", 0, 0.5, 0.5], ["F", "2h", 0.5, 0.5, 0.3187], ["F", "4i", 0, 0.5, 0.1611]], "relaxed_in": "r²SCAN+U (U = 3 eV on Cu)", "starting_structure": "a calculated one, made by putting other elements into a structure from the Materials Project or the Crystallography Open Database and relaxing it with the learned potential PET-OMat"}, "ground_state": {"method": "r²SCAN+U", "program": "dft", "energy_above_hull_meV_per_atom": 21, "magnetic_order": "antiferromagnetic"}, "notes_on_the_results": {"notes": ["Those differ slightly, which adds to the error of any difference between the runs, and can by itself fail a check.", "The calculation in r²SCAN+U (U = 3 eV on Cu) gave no ordering temperature. The couplings were to be fitted to the energies of collinear orders. 15 runs were made, in cells of up to 30 atoms, of which 8 are left out, for moments that changed their sizes or directions. The k-meshes have 25 to 32 points. That leaves too few to fix the couplings, so there are no values. Spins that turn over or change size with their order don't follow a Heisenberg model.", "The remaining notes are on the crystal's structure and ground state.", "The crystal has moments on Pd, which has no U, and in our tests on such compounds the gap in r²SCAN+U was typically a third of HSE06's."]}, "run_times": {"this_calculation": ["r²SCAN+U single point, 18 runs (spin-polarised): from 20 s (15 atoms, 50 k-points) to 79 s (30 atoms, 32 k-points) on 4 vCPUs (Intel Xeon), summing to 14 min.", "r²SCAN+U single point, 3 runs (spin-polarised): from 53 s (15 atoms, 50 k-points) to 8.7 min (30 atoms, 25 k-points) on 4 vCPUs (Intel Xeon), summing to 13 min.", "r²SCAN+U single point, 2 runs (30 atoms, spin-polarised): 74 s (30 k-points) and 5.3 min (24 k-points) on 16 vCPUs (Intel Xeon).", "r²SCAN+U single point, with its SCF unconverged (30 atoms, 24 k-points, spin-polarised): 6.2 min on 4 vCPUs (Intel Xeon).", "Together these used 4.0 vCPU-hours."]}}